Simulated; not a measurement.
{"formula": "LuCu3Fe4O12", "space_group": "Im-3", "property": "Bader charges", "method": {"name": "r²SCAN+U (U = 3 eV on Cu and 2.5 eV on Fe), with Bader's analysis of the density", "program": "our DFT code", "known_error": "In our tests on over 100 crystals, our DFT code's and VASP's mean charges of an element differed by 0.01 e in the median, and by about 0.3 e at most, in perchlorates, where our DFT code's match a calculation with all the electrons."}, "notes": ["A Bader charge is not an oxidation state: in a salt it's usually smaller, and in an alloy it also counts how the atoms share the space.", "Our own script averages the atoms' charges, and gives any maximum of the density on a bond between two like atoms of a non-metal or metalloid to those atoms.", "The remaining notes are on the crystal's structure and ground state.", "The measured crystal that matches it was made under high pressure, and may be only metastable at normal pressure.", "In our tests on oxides, the gap in r²SCAN with a U missed measured ones by 0.5 eV on average, and was about as often too wide as too narrow.", "r²SCAN+U can choose the wrong magnetic order, or give one to a crystal that really has none."], "values": {"mean_charges_e": {"Lu": 2.25, "Cu": 1.27, "Fe": 1.93, "O": -1.15}, "mean_basin_volumes_Å3": {"Lu": 11.7, "Cu": 9.2, "Fe": 7.2, "O": 10.9}}, "structure": {"cell": {"a": 7.353}, "sites": [["Lu", "2a", 0, 0, 0], ["Cu", "6b", 0, 0.5, 0.5], ["Fe", "8c", 0.25, 0.25, 0.25], ["O", "24g", 0, 0.1646, 0.3065]], "relaxed_in": "r²SCAN+U (U = 3 eV on Cu and 2.5 eV on Fe)", "starting_structure": "a measured one from the Crystallography Open Database"}, "ground_state": {"method": "r²SCAN+U", "program": "our DFT code", "energy_above_hull_meV_per_atom": 66, "magnetic_order": "antiferromagnetic"}, "notes_on_the_results": {"notes": ["The remaining notes are on the crystal's structure and ground state.", "Against the structure on which the magnetic orders were first compared, the lowest one's relaxation shifts atoms by up to 0.10 Å."]}, "run_times": {"this_property": ["Our DFT code, r²SCAN+U single point with Bader charges (40 atoms, 5×5×5 k-mesh, spin-polarised): 38 s on 16 vCPUs (AMD EPYC)."]}}